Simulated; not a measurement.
{"material": "amorphous SiO₂/largely crystalline HfO₂ with an oxide layer of Gd, at 3.6×10¹⁴ cations/cm²", "family": "thinner and thicker dipole layers between amorphous silica and largely crystalline hafnia", "design": {"dopant": "Gd", "codopant": null, "share": 50, "cations": 4}, "added_cations_1e14_per_cm2": {"Gd": 3.63}, "method": "Learned potentials made this structure. NEP89 quenched the two films, and PET-MAD relaxed them, and then, with every mass set to 25 u, melted the middle of the stack at 5000 K, held it at 3200 K for 4.5 ps, cooled it to 1400 K in 9 ps and then to 100 K, and relaxed it. r²SCAN in VASP at 420 eV (PAW, Γ point, dipole correction) then relaxed it for up to 12 steps, towards 0.12 eV/Å. Atoms tagged 0 stayed where the potentials put them, and those tagged 2 moved as one body. A threshold shift is the vacuum step of a blank, which is the same stack with a layer of HfO₂, less this stack's. The learned potential is poor for open 4f shells, so it melted Y in place of Gd, and only the DFT relaxation tells the two apart. There Gd is trivalent, with its 4f electrons held in the core, so their levels are left out of the gap. Our DFT code has no PAW file of Eu, Gd or Yb with 4f in the core, so VASP calculated these cells. The undoped ones are our DFT code's. The blank's layer has as many cations as this one. What HSE06 adds to the blank is taken from a blank with eight. No cell was tested for whether bonds still join the silica to the hafnia.", "check_against_measurements": "At this dose the method failed its check. With La, Al and Y, mean shifts from the blank were 0.165 V off, where predicting no shift gives 0.166, though the three came out in the measured order. From the stack with no layer, which wasn't the check's zero, they were 0.05 V off. The measured values were interpolated or scaled from other doses, and the other elements and quantities are unchecked at this one. Measured with Gd alone, in other stacks: about −0.35 V from a cap of unknown dose, though +0.11 V without the gate's silicon overlayer (Caraveo-Frescas et al., Applied Physics Letters, 2012).", "limits": "There is no silicon channel, gate metal or fixed charge, and the layer was put at the interface by hand. The potentials have no explicit long-range electrostatics. PET-MAD's energies favour large dipoles more than r²SCAN's do, so it probably exaggerates differences between layers. The slab's free faces can set its gap. The melt's height is fixed by an assumed volume for each oxide, which the added thickness mostly repeats.", "note": "This is one small glass. Its step scatters from glass to glass by 0.6 to 1.2 V, depending on the layer, so only the mean of many is a prediction. A state's shares are of its weight inside VASP's PAW spheres, and another division would give other shares.", "zero_of_the_shifts": "The blank only adds HfO₂ to HfO₂, which should shift nothing, yet its vacuum step lies 0.21 ± 0.05 V from that of the stack with no layer, for an unknown cause. So the zero of these shifts is unsure by about that much, and those from the blank were mostly more negative than the measured ones.", "threshold_shift_of_all_cells_V": {"mean": -0.266, "standard_error": 0.08, "cells": 127, "mean_from_the_stack_with_no_layer": -0.051}, "r2SCAN": {"vacuum_step_hafnia_less_silica_eV": -2.102, "slab_gap_eV": 4.119, "highest_filled_state_shares": {"Si": 0.01, "O": 0.99, "Hf": 0.0, "Gd": 0.0}, "lowest_empty_state_shares": {"Si": 0.0, "O": 0.15, "Hf": 0.85, "Gd": 0.0}, "threshold_shift_V": 0.163, "largest_force_left_eV_per_angstrom": 0.27, "dopants": {"Gd": {"effective_coordination_number": 5.1, "oxygen_bond_angstrom": 2.278, "share_of_its_oxygens_on_Si": 0.65, "share_of_its_oxygens_on_Hf": 0.35}}, "Si_O_Si_bridges": 45, "oxygens_on_one_Si": 7, "O_O_bonds": 0}, "structure_from_the_learned_potentials": {"cell_angstrom": [10.5, 10.5, 28.0], "elements": "Si O O Si O O O O O O O O O O Si O O O O Si O Si O Si O O O Si O O Si O Si Si O O O O O Si O O Si Si Si Si Si O O O O O O Si Si O O O Si Si Si Si O O O O O O Si Si O O O O O Hf O O Hf Hf O O O Hf Hf O Hf O Hf O O Hf O O O O O O O O O O Hf Hf O Hf O Hf Hf Hf O O Hf O O O O O O O O Hf O O O O O O Hf O O Hf O Hf Hf O Hf O Hf Hf Hf O O O O O Gd O Gd O O O Gd Gd", "tags": "0110000011001011011111110101001001100110111010111110011011000011000001101222211212122212221112222212212111211111211122111211212112221111222121221111111111", "positions_angstrom": [[5.218, 5.362, 8.004], [0.727, 6.342, 11.677], [8.404, 3.599, 9.419], [4.324, 3.213, 6.115], [1.137, 1.319, 5.931], [6.629, 0.207, 6.133], [0.399, 10.289, 8.085], [4.559, 6.758, 7.445], [2.782, 5.473, 9.035], [1.865, 1.694, 12.706], [2.836, 3.386, 5.473], [2.194, 7.564, 6.661], [0.749, 8.543, 10.196], [7.838, 1.337, 8.25], [1.944, 4.047, 9.096], [8.913, 6.142, 9.866], [4.456, 1.588, 6.244], [8.805, 8.814, 9.476], [4.013, 6.678, 11.057], [8.057, 1.436, 12.448], [5.355, 5.187, 9.563], [4.208, 9.981, 9.464], [3.237, 0.481, 10.389], [5.638, 2.871, 11.625], [0.028, 6.51, 5.512], [7.405, 0.18, 13.169], [10.154, 7.907, 7.666], [0.211, 7.881, 11.588], [5.563, 3.87, 5.239], [4.366, 4.037, 7.537], [0.492, 2.399, 13.437], [4.326, 9.26, 6.292], [7.028, 4.199, 5.941], [9.424, 4.813, 9.107], [9.063, 7.835, 11.798], [3.38, 8.829, 8.657], [7.637, 2.713, 6.149], [5.056, 9.188, 10.576], [4.421, 1.904, 12.255], [1.472, 2.885, 6.209], [2.223, 5.849, 13.698], [6.715, 7.329, 10.649], [5.267, 7.74, 11.314], [0.607, 7.782, 6.342], [0.709, 5.548, 13.123], [0.201, 0.11, 6.464], [8.27, 7.542, 10.371], [7.325, 1.926, 18.992], [9.564, 1.811, 13.022], [6.965, 2.704, 12.562], [3.418, 10.038, 12.946], [1.792, 2.91, 7.801], [9.182, 0.542, 6.152], [3.915, 5.165, 10.355], [7.674, 2.166, 9.625], [9.522, 5.233, 7.562], [6.116, 2.461, 10.119], [2.887, 3.726, 10.491], [10.381, 8.952, 8.898], [7.81, 1.194, 6.649], [5.103, 0.162, 6.685], [3.623, 8.076, 7.231], [0.405, 4.306, 9.549], [8.329, 1.302, 10.832], [5.194, 0.178, 8.293], [0.514, 9.245, 5.628], [6.644, 5.122, 7.236], [0.252, 3.848, 5.736], [9.777, 5.136, 5.975], [3.181, 0.804, 12.02], [0.791, 3.917, 12.835], [8.309, 4.967, 5.253], [0.532, 1.812, 18.23], [5.555, 8.496, 20.936], [5.556, 5.777, 20.752], [2.058, 7.031, 22.334], [2.057, 5.778, 20.752], [5.743, 2.206, 17.037], [9.13, 5.996, 18.549], [5.553, 1.776, 22.325], [7.322, 9.906, 19.007], [3.803, 0.483, 22.69], [3.932, 9.903, 19.092], [7.304, 9.613, 21.222], [0.305, 4.368, 21.24], [2.052, 3.251, 20.943], [4.013, 8.72, 17.281], [7.302, 2.923, 22.76], [9.052, 1.776, 22.328], [9.055, 3.254, 20.947], [2.095, 9.655, 17.283], [4.05, 3.448, 17.024], [8.873, 2.12, 17.003], [7.304, 8.177, 22.756], [2.048, 0.527, 20.739], [9.059, 5.782, 20.758], [9.052, 0.529, 20.739], [2.057, 8.498, 20.936], [5.636, 7.476, 17.194], [0.303, 2.922, 22.761], [5.553, 0.525, 20.738], [4.873, 4.321, 11.803], [3.805, 4.366, 21.232], [2.077, 0.57, 18.678], [0.224, 4.553, 19.091], [5.575, 6.042, 18.603], [3.806, 8.179, 22.755], [2.038, 5.602, 18.662], [7.336, 3.356, 17.551], [0.122, 3.28, 16.9], [3.933, 8.739, 15.335], [3.872, 4.584, 19.063], [5.556, 7.029, 22.335], [7.389, 8.572, 15.229], [0.537, 7.024, 18.49], [3.587, 1.814, 18.219], [7.302, 0.481, 22.695], [3.808, 5.734, 22.707], [5.661, 10.008, 17.018], [9.121, 9.894, 17.104], [3.795, 3.312, 15.13], [3.806, 9.614, 21.218], [7.33, 4.64, 19.112], [2.002, 4.253, 17.122], [7.306, 5.734, 22.712], [9.038, 4.612, 17.045], [9.056, 8.5, 20.944], [0.251, 9.903, 19.119], [9.052, 0.753, 18.574], [5.555, 3.25, 20.941], [0.313, 5.735, 22.715], [2.052, 1.776, 22.327], [5.689, 4.717, 17.1], [5.599, 0.795, 18.561], [7.377, 8.567, 17.289], [0.757, 8.295, 15.436], [0.307, 9.616, 21.22], [0.3, 0.481, 22.696], [9.058, 7.033, 22.34], [0.246, 8.647, 17.308], [7.305, 4.368, 21.237], [7.411, 7.106, 18.828], [3.803, 2.923, 22.756], [0.31, 8.179, 22.754], [9.079, 7.37, 16.93], [3.468, 7.012, 18.289], [2.514, 8.18, 13.892], [5.333, 7.934, 12.895], [3.184, 3.821, 13.246], [9.968, 5.963, 14.014], [0.618, 8.714, 12.881], [0.596, 2.573, 15.047], [9.342, 7.965, 14.386], [5.777, 9.561, 14.192]]}, "structure_after_r2SCAN": {"cell_angstrom": [10.5, 10.5, 28.0], "elements": "Si O O Si O O O O O O O O O O Si O O O O Si O Si O Si O O O Si O O Si O Si Si O O O O O Si O O Si Si Si Si Si O O O O O O Si Si O O O Si Si Si Si O O O O O O Si Si O O O O O Hf O O Hf Hf O O O Hf Hf O Hf O Hf O O Hf O O O O O O O O O O Hf Hf O Hf O Hf Hf Hf O O Hf O O O O O O O O Hf O O O O O O Hf O O Hf O Hf Hf O Hf O Hf Hf Hf O O O O O Gd O Gd O O O Gd Gd", "tags": "0110000011001011011111110101001001100110111010111110011011000011000001101222211212122212221112222212212111211111211122111211212112221111222121221111111111", "positions_angstrom": [[5.218, 5.362, 8.004], [1.055, 6.253, 11.532], [8.477, 3.629, 9.394], [4.324, 3.213, 6.115], [1.137, 1.319, 5.931], [6.629, 0.207, 6.133], [0.399, 10.289, 8.085], [4.559, 6.758, 7.445], [2.857, 5.464, 9.104], [2.106, 1.551, 12.621], [2.836, 3.386, 5.473], [2.194, 7.564, 6.661], [0.881, 8.519, 10.086], [7.838, 1.337, 8.25], [2.038, 4.015, 9.11], [9.109, 6.129, 9.923], [4.456, 1.588, 6.244], [8.868, 8.808, 9.578], [4.152, 6.61, 11.163], [8.323, 1.46, 12.404], [5.424, 5.192, 9.561], [4.308, 9.894, 9.453], [3.403, 0.356, 10.434], [5.842, 2.836, 11.632], [0.028, 6.51, 5.512], [7.719, 0.155, 13.074], [10.154, 7.907, 7.666], [0.562, 7.803, 11.504], [5.563, 3.87, 5.239], [4.366, 4.037, 7.537], [0.794, 2.343, 13.306], [4.326, 9.26, 6.292], [7.028, 4.199, 5.941], [9.534, 4.808, 9.105], [9.417, 7.787, 11.843], [3.38, 8.829, 8.657], [7.637, 2.713, 6.149], [5.229, 9.019, 10.451], [4.666, 1.823, 12.217], [1.472, 2.885, 6.209], [2.559, 5.641, 13.561], [6.948, 7.225, 10.827], [5.449, 7.652, 11.316], [0.607, 7.782, 6.342], [1.055, 5.411, 12.942], [0.201, 0.11, 6.464], [8.483, 7.497, 10.496], [8.137, 1.756, 18.8], [9.806, 1.8, 13.069], [7.193, 2.689, 12.55], [3.796, 10.016, 13.025], [1.792, 2.91, 7.801], [9.182, 0.542, 6.152], [4.009, 5.103, 10.396], [7.816, 2.177, 9.611], [9.522, 5.233, 7.562], [6.274, 2.412, 10.134], [3.032, 3.637, 10.455], [10.381, 8.952, 8.898], [7.81, 1.194, 6.649], [5.103, 0.162, 6.685], [3.623, 8.076, 7.231], [0.497, 4.276, 9.547], [8.602, 1.374, 10.792], [5.194, 0.178, 8.293], [0.514, 9.245, 5.628], [6.644, 5.122, 7.236], [0.252, 3.848, 5.736], [9.777, 5.136, 5.975], [3.449, 0.699, 12.036], [1.034, 3.803, 12.597], [8.309, 4.967, 5.253], [1.358, 1.657, 18.048], [6.379, 8.341, 20.747], [6.38, 5.622, 20.562], [2.882, 6.876, 22.144], [2.881, 5.623, 20.562], [6.554, 2.044, 16.887], [9.917, 5.858, 18.386], [6.377, 1.621, 22.136], [8.111, 9.758, 18.827], [4.627, 0.328, 22.5], [4.73, 9.756, 18.946], [8.128, 9.459, 21.033], [1.129, 4.214, 21.05], [2.876, 3.096, 20.754], [4.757, 8.525, 17.192], [8.125, 2.768, 22.57], [9.876, 1.621, 22.138], [9.878, 3.099, 20.757], [2.871, 9.486, 17.175], [4.866, 3.276, 16.922], [9.708, 2.003, 16.873], [8.128, 8.023, 22.566], [2.872, 0.372, 20.549], [9.882, 5.627, 20.569], [9.875, 0.374, 20.55], [2.88, 8.343, 20.746], [6.416, 7.334, 17.112], [1.126, 2.768, 22.572], [6.377, 0.37, 20.548], [5.029, 4.255, 11.81], [4.628, 4.211, 21.043], [2.88, 0.424, 18.516], [1.03, 4.381, 18.902], [6.383, 5.866, 18.448], [4.63, 8.024, 22.565], [2.842, 5.449, 18.496], [8.143, 3.197, 17.382], [0.912, 3.203, 16.809], [4.516, 8.415, 15.303], [4.678, 4.414, 18.899], [6.379, 6.875, 22.145], [7.998, 8.458, 15.136], [1.336, 6.847, 18.298], [4.411, 1.644, 18.081], [8.125, 0.326, 22.505], [4.632, 5.579, 22.517], [6.367, 9.852, 16.838], [9.915, 9.758, 16.921], [4.52, 3.077, 15.07], [4.629, 9.459, 21.029], [8.147, 4.475, 18.943], [2.812, 4.114, 16.971], [8.13, 5.58, 22.523], [9.83, 4.495, 16.896], [9.88, 8.346, 20.755], [1.047, 9.764, 18.957], [9.874, 0.607, 18.387], [6.379, 3.095, 20.751], [1.137, 5.58, 22.526], [2.875, 1.621, 22.137], [6.493, 4.553, 16.954], [6.395, 0.636, 18.383], [8.133, 8.42, 17.17], [1.494, 8.097, 15.329], [1.13, 9.461, 21.031], [1.124, 0.326, 22.506], [9.882, 6.878, 22.151], [1.035, 8.5, 17.161], [8.128, 4.213, 21.048], [8.203, 6.939, 18.691], [4.626, 2.769, 22.566], [1.133, 8.024, 22.565], [9.826, 7.26, 16.815], [4.272, 6.829, 18.195], [3.152, 7.967, 13.686], [5.503, 7.926, 12.891], [3.451, 3.591, 13.35], [10.368, 5.818, 13.909], [1.131, 8.568, 12.777], [1.219, 2.627, 14.868], [9.972, 7.86, 14.353], [6.27, 9.489, 14.249]]}, "run_times": ["melt and quench of 2 cells with the learned potential PET-MAD, 64 runs (154 atoms): 1,945 to 4,539 s each on 4 vCPUs (AMD EPYC, Intel Xeon).", "r²SCAN relaxation in VASP, 128 runs (154 atoms): 628 to 22,147 s each on 16 vCPUs (AMD EPYC, Intel Xeon).", "HSE06 single point in VASP, 4 runs (154 atoms): 990 to 1,889 s each on 16 vCPUs (AMD EPYC)."]}